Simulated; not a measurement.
{"formula": "Sc4IrPt5", "space_group": "C2/m", "property": "orbital make-up of the electronic states", "method": {"name": "r²SCAN, with Löwdin's projections of the states", "program": "our DFT code", "known_error": "In our tests on 61 crystals, our DFT code and VASP agreed within 0.05 eV on a centre and 1 point on a share nine times in ten, but another choice of orbitals often changes a share by 10 to 60% of itself, and typically moves a centre by 0.1 eV, or by 0.3 for an early metal's d and 0.7 for a metal's p."}, "notes": ["Our DFT code projects the states on free atoms' orbitals, made orthogonal by Löwdin's method, and our own script averages over energy, so counts and shares are approximate.", "A shell's centre is the mean energy of the middle 80% of its filled states, over all its element's atoms, and its marks are the means around their 10% and 90% points. Its count includes its share of the bonds, so a formally empty shell has one too.", "Energies are from the Fermi level, and states are counted down to −12 eV, or −17 for Sc 3d. A shell may have gaps between its marks, so its centre is a mean and needn't be a level. Weight in a distant band can pull a mark far out, and the centre too.", "Densities of states are of both spins, and are converged to about 5%, except beside narrow peaks and in dips. Those at the Fermi level are averaged over about 0.1 eV, so beside a steep edge they take in its tail.", "The rest of the states lies in shells that aren't named, such as most elements' outer s, or in no orbital, as between the atoms. Most metals' empty p shells aren't projected on, so their neighbours' counts and shares take in part of that weight.", "The d shell of Sc is wide enough to take in part of the neighbours' states, so its weight in the filled states and at the Fermi level can be too high.", "These states are calculated without spin–orbit coupling, which would split Ir 5d and Pt 5d."], "structure": {"cell": {"a": 13.197, "b": 4.708, "c": 5.574, "beta": 102.75}, "sites": [["Sc", "4i", 0.1888, 0, 0.3141], ["Sc", "4i", 0.4094, 0, 0.1644], ["Ir", "2a", 0, 0, 0], ["Pt", "2c", 0, 0, 0.5], ["Pt", "4i", 0.2028, 0, 0.8346], ["Pt", "4i", 0.3876, 0, 0.6465]], "relaxed_in": "r²SCAN", "starting_structure": "a calculated one from the Alexandria database"}, "values": {"filled_shells": {"Sc 3d": {"electrons_per_atom": 1.8, "centre_eV": -3.09, "lower_mark_eV": -5.3, "upper_mark_eV": -0.6}, "Ir 5d": {"electrons_per_atom": 8.1, "centre_eV": -2.62, "lower_mark_eV": -4.8, "upper_mark_eV": -1.0}, "Pt 5d": {"electrons_per_atom": 9.0, "centre_eV": -3.57, "lower_mark_eV": -5.1, "upper_mark_eV": -1.6}}, "states_at_the_fermi_level_per_eV_per_atom": 0.36, "mean_states_per_eV_per_atom_in_ranges_from_the_fermi_level": {"−1.5 to 0 eV": 0.54, "−0.3 to 0 eV": 0.39, "0 to 0.3 eV": 0.42, "0 to 1.5 eV": 0.54}, "shares_at_the_fermi_level_percent": {"Sc 3d": 40, "Pt 5d": 22, "Ir 5d": 6, "the rest": 32}, "states_at_the_fermi_level_per_eV_per_atom_of_its_element": {"Sc 3d": 0.36, "Ir 5d": 0.23, "Pt 5d": 0.15}}, "ground_state": {"method": "r²SCAN", "program": "our DFT code", "energy_above_hull_meV_per_atom": 80, "magnetic_order": "none"}, "notes_on_the_results": {"notes": ["Within 1.5 eV of the Fermi level the density of states, per eV and atom and averaged over about 0.1 eV, is highest (0.93) at the lower end of that range. Within 1.5 eV of the Fermi level it is lowest (0.36) at the Fermi level."]}, "run_times": {"this_property": ["Our DFT code, r²SCAN single point with density of states (10 atoms, 448 k-points, 2,700-point k-mesh for the density of states): 47 s on 16 vCPUs (AMD EPYC)."]}}